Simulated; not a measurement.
{"formula": "YInGa2Cl6", "space_group": "R3", "property": "effective masses", "method": {"name": "r²SCAN+rVV10 without spin–orbit coupling or phonons, as the bare bands' conductivity masses, averaged over each edge's carriers at 300 K", "program": "The DFT code and BoltzTraP2 26.3.1", "known_error": "In our tests against HSE06 with spin–orbit coupling, r²SCAN's mean masses were 8% off for the electrons of 12 semiconductors and 13% off for the holes of nine, which were mostly too light."}, "notes": ["A carrier's mass is the harmonic mean over directions.", "The distance to the next band is the least at one k-point, among the states within 0.1 eV of the edge.", "Spin–orbit coupling on its heavy atoms can change the masses markedly.", "Coordinates of k are in the reciprocal axes of the conventional cell.", "The remaining notes are on the crystal's structure and ground state.", "The gap of a halide in r²SCAN+rVV10 is typically 25 to 35% too narrow, by our tests."], "caution": "The crystal's structure or ground state is in some doubt; see the notes after the results.", "values": {"electron_mass_mₑ": 1.9, "electron_masses_by_direction_mₑ": {"in the ab plane": 2.2, "along c": 1.5}, "electron_density_of_states_mass_mₑ": 6.4, "effective_density_of_conduction_states_at_300_K_per_cm3": 4e+20, "conduction_bottom_at": "near k = (0.7, −0.48, 0.7)", "distance_to_the_next_conduction_band_eV": 0.44, "hole_mass_mₑ": 3.0, "hole_masses_by_direction_mₑ": {"in the ab plane": 3.2, "along c": 2.6}, "hole_density_of_states_mass_mₑ": 3.4, "effective_density_of_valence_states_at_300_K_per_cm3": 1.6e+20, "valence_top_at": "zone-boundary point k = (0, 0, 1.5)", "distance_to_the_next_valence_band_eV": 0.36}, "structure": {"cell": {"a": 7.7, "c": 16.666}, "sites": [["Y", "3a", 0, 0, 0], ["In", "3a", 0, 0, 0.4569], ["Ga", "3a", 0, 0, 0.2265], ["Ga", "3a", 0, 0, 0.7024], ["Cl", "9b", 0.0729, 0.3364, 0.5928], ["Cl", "9b", 0.0864, 0.6851, 0.7743]], "relaxed_in": "r²SCAN+rVV10", "starting_structure": "a calculated one from the Alexandria database"}, "ground_state": {"method": "r²SCAN+rVV10", "program": "dft", "energy_above_hull_meV_per_atom": 132, "magnetic_order": "none"}, "notes_on_the_results": {"notes": ["The remaining notes are on the crystal's structure and ground state.", "The crystal's relaxation moved far from the starting structure."]}, "run_times": {"this_property": ["r²SCAN+rVV10 single point with band energies, 2 runs (10 atoms, 50 k-points): 5 s (bands at 1 k-point) and 10 s (bands at 30 k-points) on 4 vCPUs.", "r²SCAN+rVV10 single point with band energies, 4 runs (10 atoms, 50 k-points): from 22 s (bands at 232 k-points) to 37 s (bands at 320 k-points) on 16 vCPUs (Intel Xeon), summing to 1.9 min.", "BoltzTraP2, band interpolation and Boltzmann transport (10 atoms, 3 bands, 487 irreducible k-points): 3 s on 4 vCPUs (AMD EPYC).", "Together these used 31 vCPU-minutes."]}}